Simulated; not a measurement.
{"step": "CH3CH(CH3)OH* → CH3CH(CH3)O* + H*", "covered_by": "Me-amd*, 5 in the cell, or 3.1 a nm²", "abbreviations": {"Me-amd": "N,N'-dimethylacetamidinate, C4H9N2"}, "face": "Ru(0001)", "about": "Part of a network of reactions for the thermal atomic layer deposition of Ru on itself. The slab was cut from the crystal at rev-vdW-DF2's lattice (a = 2.711, c = 4.276 Å), and is 6.4 Å thick, with its lowest 50% of atoms held. In rev-vdW-DF2's tests of this slab with Cl, CO and an adatom, a finer k-mesh than the energies' moved an energy of adsorption by up to 0.01 eV (0.5%), a wider cell (where the site was the same) by 0.01 eV (0.6%), and more held layers by 0.07 eV (3.3%), where the percentages are of those energies' mean size.", "method": "Plane-wave PAW DFT in our DFT code. rev-vdW-DF2 made the structures and vibrations, from starts that learned potentials proposed, and r²SCAN+rVV10, optB88-vdW and RPBE are single points on those structures. optB88-vdW is close kin to rev-vdW-DF2, so their agreement shows little. RPBE has no dispersion, so it binds large fragments too weakly, to the slab and to each other. A star marks what is adsorbed. Energies are electronic, with no zero-point energy unless they say so. PET-MAD ran with D3 dispersion. The slab is Ru100, with its lowest 50 atoms held, in a cell of 1.59 nm² by 25 Å, with a dipole correction. Its k-mesh is 2×2 shifted for structures and 3×3 shifted for energies, which are extrapolated from a Gaussian smearing of 0.2 eV. Each energy had a search for lower electronic states. rev-vdW-DF2's also tested for a magnet, and the other methods have spin only where it found one. In a bond or a structure the slab's atoms are marked (s) and the layer's (l), and z is from the slab's highest atom under the layer alone. Atoms count as bonded within 1.22 times the sum of their covalent radii plus 0.1 Å, and hollows of different stacking aren't told apart. Wavenumbers are with the slab held still, so by the reduced mass the stretch of a bond to one of its atoms is too low, by up to about half where that atom is much the lighter. The layer is held still too, so the stretch of a heavy atom's bond to one of its light atoms can be several times too low. The layer's copies are spectators, and whatever the equation names is added to them. Every structure has that same count, which stay whole on the slab but are arranged anew, and its energy is taken against the layer alone, as its own search arranged it, which needn't be the lowest way. What is added can squeeze the spectators into the rest of a small cell, which can cost more than on a wide face at this coverage. Only a metal atom that is added, bare or in a complex, may bond to spectators, and not if one of its ligands is their like. Any other bond to one counts as another species, and so as another step. Whether such a layer would form, or last at a process's temperature, isn't tested here. Each reactant and product is at its lowest found, in a cell of its own with the whole layer.", "the_layer_alone_in_rev-vdW-DF2": {"copies_by_their_bonds": {"N to 1 Ru (×2)": 3, "N to 1 Ru; N to 2 Ru": 2}}, "search": "The learned potential PET-MAD began 18 scans and 40 guesses with the bonds half made, tried tops in 64 further arrangements of the spectators, and refined the lowest. DFT tried 3 of its lowest paths, and a lower one may exist. Moves between sites, of the spectators too, are taken to be faster than the step.", "known_errors": ["Against 15 barriers of small molecules on Ru, Rh, Ir and NiAl, derived from measurements (three are those of functionals that match molecular beams, one of them RPBE), the mean absolute error was 0.41 eV (46% of the mean size) in rev-vdW-DF2, 0.50 (55%) in r²SCAN+rVV10, 0.35 (39%) in optB88-vdW and 0.16 (18%) in RPBE. On average rev-vdW-DF2 put the 7 from the gas 0.56 eV (77%) too low, the 5 splittings on the surface 0.29 eV (31%) too low and the 3 recombinations 0.28 eV (22%) too high. In rev-vdW-DF2, 29 differences between them of over 0.2 eV (0.87 on average) were 58% off, and 86% had the right sign. So rev-vdW-DF2 missed our pass mark (0.2 eV and 25%, with differences under 50% off and 85% right in sign). RPBE met it. Trends between faces are barely tested. No measured case had a halogen, a precursor or a large ligand, or was on Mo or a silicide.", "That check is of clean faces. Among spectators only two values were checked, water's binding among O on Ru and CO's barrier to burning among O on Rh (with 0.44 of a layer, against the measured 0.5), and the mean absolute error was 0.18 eV (20% of the mean size) in rev-vdW-DF2, 0.33 (37%) in r²SCAN+rVV10, 0.18 (21%) in optB88-vdW and 0.27 (30%) in RPBE. These are too few for a pass.", "A lower arrangement may exist. A fragment that is no step's reactant has seldom had such a start.", "Of 161 random states and tops on covered faces, a search twice as long from another seed found one lower by over 0.1 eV for 29 (18%), by 1.12 eV at most, and only a higher one for 25. It found one for 1 of the 2 that had none.", "In 14 random cases with no spin in the narrower cells, VASP's r²SCAN+rVV10 gave the saddles' heights over their two ends within 0.008 eV of this program's on average (1.0% of their mean size), and 0.04 eV at worst."], "outcome": "The top is a saddle that was converged on DFT's forces, with a negative curvature along its mode. DFT relaxations from its two sides gave the structures before and after it. Those could stop at 0.05 eV/Å, so either may be a shelf and no true minimum.", "top_above_the_reactants_eV": {"covered": {"rev-vdW-DF2": 0.73, "r²SCAN+rVV10": 0.59, "optB88-vdW": 0.79, "RPBE": 2.14, "range": "1.55 eV, 146% of their mean size (0.20 eV without RPBE)"}, "clean": {"rev-vdW-DF2": 0.7, "r²SCAN+rVV10": 0.75, "optB88-vdW": 0.75, "RPBE": 0.87}}, "top_above_the_free_molecule_eV": {"covered": {"rev-vdW-DF2": 0.34, "r²SCAN+rVV10": 0.13, "optB88-vdW": 0.26, "RPBE": 2.36, "range": "2.23 eV, 289% of their mean size (0.21 eV without RPBE)", "signs": "agree"}, "clean": {"rev-vdW-DF2": -0.22, "r²SCAN+rVV10": -0.36, "optB88-vdW": -0.22, "RPBE": 0.84}}, "rise_of_the_top_from_the_clean_face_eV": {"rev-vdW-DF2": 0.55, "r²SCAN+rVV10": 0.48, "optB88-vdW": 0.48, "RPBE": 1.51, "range": "1.03 eV, 136% of their mean size (0.07 eV without RPBE)", "signs": "agree"}, "rates": {"about": "By transition-state theory, at kT/h over the highest in free energy of the top and the two sides, with no tunnelling, diffusion or count of equivalent paths. Where two fragments meet, a constant is per site, and is to be multiplied by both coverages. The adsorbate's atoms vibrate harmonically on a rigid slab, with imaginary modes and those under 50 cm⁻¹ raised to that, which understates the entropy of what is loosely bound. They leave out the layer's own vibrations and the entropy of its arrangements. The products apart have no energy here, so no rise to them is counted.", "°C": [200, 300, 400], "forward": {"rev-vdW-DF2_zero_point_change_to_the_top_eV": -0.21, "rev-vdW-DF2_prefactor_over_the_top_at_300_°C_per_s": "1.7e+11", "log10_rate_constant_per_s": {"rev-vdW-DF2": [5.6, 6.6, 7.3], "r²SCAN+rVV10": [7.1, 7.8, 8.4], "optB88-vdW": [5.0, 6.1, 6.9], "RPBE": [-9.3, -5.7, -3.2], "range": [16.4, 13.5, 11.6], "range_without_RPBE": [2.1, 1.7, 1.5]}}, "from_the_gas": {"about": "Of an ideal gas that is trapped at every collision, and then either leaves or takes this step, on 15 sites a nm². It assumes a free way to where the path begins, which may be a ready hole in the layer, so the real chance may be orders of magnitude lower.", "collisions_per_site_and_s_at_10_Pa": [10000.0, 9500.0, 8700.0], "log10_chance_per_collision_if_the_way_in_is_free": {"rev-vdW-DF2": [-6.6, -6.2, -5.8], "r²SCAN+rVV10": [-4.3, -4.3, -4.2], "optB88-vdW": [-5.8, -5.5, -5.2], "RPBE": [-28.1, -23.9, -20.9], "range": [23.8, 19.6, 16.7], "range_without_RPBE": [2.3, 1.9, 1.6]}}}, "in_rev-vdW-DF2": {"apart": {"CH3CH(CH3)OH*": "it lies clear of the slab", "H*": "H to 3 Ru"}, "along_the_path": {"before": {"eV_against_the_top_on_the_structures_mesh": -0.62, "parting_O11–H12_Å": 0.99, "bonded": "no bond to the slab"}, "top": {"eV_against_the_top_on_the_structures_mesh": 0.0, "parting_O11–H12_Å": 1.39, "bonded": "O to 1 Ru; H to 2 Ru"}, "after": {"eV_against_the_top_on_the_structures_mesh": -0.66, "parting_O11–H12_Å": 2.4, "bonded": "O to 1 Ru; H to 3 Ru"}}, "at_the_top": {"bonds_to_the_slab_Å": {"O11–Ru(s)": [2.21], "H12–Ru(s)": [1.9, 1.97]}, "own_bonds_Å": {"C1–C5": 1.53, "C5–C7": 1.53, "C5–O11": 1.42}, "bader_charge_e": -0.43, "bader_charges_e": {"C1": 0.0, "C5": 0.53, "C7": 0.02, "O11": -1.0}, "work_function_eV": {"the_layer_alone": 2.63, "with_it": 2.6}, "wavenumbers_cm-1": "1089i 76 94 107 131 167 221 253 287 386 404 504 612 806 883 901 919 1045 1101 1111 1132 1288 1306 1327 1345 1411 1418 1429 1441 2848 2889 2922 2966 2975 3006 3040", "to_the_nearest_spectators_Å": ["H2–H(l) 2.18", "H6–H(l) 2.25", "O11–H(l) 2.25"], "structure_Å": "C1 0.00 0.00 3.46; H2 0.67 0.16 4.32; H3 0.38 0.59 2.60; H4 -0.99 0.39 3.72; C5 -0.12 -1.49 3.11; H6 0.85 -1.84 2.70; C7 -0.46 -2.30 4.36; H8 -1.39 -1.91 4.82; H9 -0.63 -3.35 4.11; H10 0.34 -2.24 5.11; O11 -1.14 -1.71 2.15; H12 -1.25 -0.61 1.30; Ru(s) -0.86 -2.02 -0.02; Ru(s) -2.27 0.36 0.02; H(l) 2.56 -0.76 3.73; H(l) 1.66 -3.86 3.30; H(l) -3.02 -1.10 3.22"}}, "notes": ["CH3CH(CH3)OH* is bound differently on the clean face (O to 1 Ru), so the two faces' values are of unlike states.", "Some of the clean face's values are from a cell of another width.", "In RPBE the reactant lies above the free molecule at this structure, so barriers and rates from that state mean little there."], "run_times": ["a search for a fragment's layers with the learned potential PET-MAD (220 atoms): 5,787 s on 16 vCPUs (AMD EPYC).", "anneals by molecular dynamics, and relaxations with a learned potential, and not DFT (175 atoms): 136 s on one shared H100.", "relaxations with a learned potential, and not DFT (175 atoms): 3 s on one shared H100.", "rev-vdW-DF2 relaxation of a slab in our DFT code, 4 runs (175 atoms): 212 to 501 s each on 16 vCPUs (AMD EPYC).", "rev-vdW-DF2 single point on a slab in our DFT code, with a search for lower electronic states, 3 runs (175 to 187 atoms): 58 to 1,314 s each on 16 vCPUs (AMD EPYC, Intel Xeon).", "a search for a fragment's poses with the learned potential PET-MAD (112 atoms): 652 s on 16 vCPUs (Intel Xeon).", "a search for a step's saddles with the learned potential PET-MAD, 2 runs (112 to 187 atoms): 741 to 2,819 s each on 16 vCPUs (AMD EPYC, Intel Xeon).", "a search for a fragment's poses among spectators with the learned potential PET-MAD (187 atoms): 1,149 s on 16 vCPUs (AMD EPYC).", "rev-vdW-DF2 search for a saddle and its ends in our DFT code, with the learned potential PET-MAD choosing the steps (187 atoms): 5,932 s on 16 vCPUs (Intel Xeon).", "r²SCAN+rVV10 single point on a slab in our DFT code, with a search for lower electronic states, 2 runs (175 to 187 atoms): 311 to 597 s each on 16 vCPUs (AMD EPYC, Intel Xeon).", "optB88-vdW single point on a slab in our DFT code, with a search for lower electronic states, 2 runs (175 to 187 atoms): 117 to 206 s each on 16 vCPUs (AMD EPYC).", "RPBE single point on a slab in our DFT code, with a search for lower electronic states, 2 runs (175 to 187 atoms): 86 to 110 s each on 16 vCPUs (AMD EPYC).", "rev-vdW-DF2 force constants of an adsorbate by finite differences in our DFT code, 2 runs (187 atoms): 1,359 to 2,412 s each on 16 vCPUs (AMD EPYC, Intel Xeon)."]}